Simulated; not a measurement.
{"formula": "VOs", "space_group": "Pm-3m", "property": "Bader charges", "method": {"name": "r²SCAN, with Bader's analysis of the density", "program": "our DFT code", "known_error": "In our tests on over 100 crystals, our DFT code's and VASP's mean charges of an element differed by 0.01 e in the median, and by about 0.3 e at most, in perchlorates, where our DFT code's match a calculation with all the electrons."}, "notes": ["A Bader charge is not an oxidation state: in a salt it's usually smaller, and in an alloy it also counts how the atoms share the space.", "Our own script averages the atoms' charges, and gives any maximum of the density on a bond between two like atoms of a non-metal or metalloid to those atoms.", "Electrons between the atoms, as in an electride, count as an atom's unless the density has a maximum there.", "The values leave out spin–orbit coupling.", "The remaining notes are on the crystal's structure and ground state.", "r²SCAN can give a metal moments that are too large, or that the real one lacks, and can choose the wrong order."], "structure": {"cell": {"a": 3.009}, "sites": [["V", "1a", 0, 0, 0], ["Os", "1b", 0.5, 0.5, 0.5]], "relaxed_in": "r²SCAN", "starting_structure": "a calculated one from the Materials Project"}, "values": {"mean_charges_e": {"V": 1.22, "Os": -1.22}, "mean_basin_volumes_Å3": {"V": 8.6, "Os": 18.6}}, "ground_state": {"method": "r²SCAN", "program": "our DFT code", "energy_above_hull_meV_per_atom": 13, "magnetic_order": "ferromagnetic"}, "run_times": {"this_property": ["Our DFT code, r²SCAN single point with Bader charges (2 atoms, 8,788 k-points, spin-polarised): 14 s on 4 vCPUs (AMD EPYC)."]}}